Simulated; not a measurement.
{"formula": "Pb3(B3O7)(NO3)", "space_group": "Pnma", "property": "electric field gradients and quadrupole couplings", "method": {"name": "r²SCAN", "program": "dft", "known_error": "In our tests on 74 crystals, 83 quadrupole couplings of various elements lay typically 10% from the measured ones, and within 25% four times in five, though small ones can be far off."}, "notes": ["The gradients are for atoms at rest. Vzz is the tensor's principal value of largest size. A coupling is the size of eQVzz/h, for the isotope's tabulated quadrupole moment Q (Stone, IAEA, INDC(NDS)-0833, 2021). A site's number counts its element's sites in the structure's order.", "Spin–orbit coupling is left out, which can move the gradients at and beside Pb. In our tests it moved some heavy elements' by next to nothing, and Bi's in Bi₂Se₃ by over half.", "We haven't compared a gradient at Pb1 and Pb2 with measurement, so the known error doesn't cover it.", "The remaining notes are on the crystal's structure and ground state.", "The gap in r²SCAN is typically 20 to 30% too narrow, by our tests.", "With spin–orbit coupling a gap in r²SCAN is usually too narrow, so it needn't be nearer the real one than the gap without."], "caution": "Some of these results are doubtful; see the notes after them.", "structure": {"cell": {"a": 10.392, "b": 7.987, "c": 11.162}, "sites": [["Pb", "4c", 0.2248, 0.25, 0.0387], ["Pb", "8d", 0.0802, 0.5206, 0.768], ["B", "4c", 0.1581, 0.25, 0.3046], ["B", "8d", 0.1243, 0.0982, 0.4969], ["N", "4c", 0.3863, 0.25, 0.5866], ["O", "4c", 0.0512, 0.25, 0.218], ["O", "4c", 0.1055, 0.25, 0.5559], ["O", "4c", 0.2801, 0.25, 0.2377], ["O", "4c", 0.3712, 0.25, 0.6977], ["O", "8d", 0.1038, 0.6137, 0.0308], ["O", "8d", 0.1216, 0.5448, 0.5628], ["O", "8d", 0.1519, 0.0958, 0.3772]], "relaxed_in": "r²SCAN", "starting_structure": "a measured one from the Crystallography Open Database"}, "values": {"sites": {"Pb1": {"Vzz_1e21_V_per_m2": -39.7, "asymmetry": 0.22}, "Pb2": {"Vzz_1e21_V_per_m2": -35.6, "asymmetry": 0.85}, "B1": {"Vzz_1e21_V_per_m2": 0.26, "asymmetry": 0.27, "Vzz_axis": "along b", "isotope": "11B", "quadrupole_coupling_size_MHz": 0.258, "highest_NQR_line_MHz": 0.13}, "B2": {"Vzz_1e21_V_per_m2": 2.61, "asymmetry": 0.28, "Vzz_axis": "at 90° to its shortest bond (to O)", "isotope": "11B", "quadrupole_coupling_size_MHz": 2.56, "highest_NQR_line_MHz": 1.3}, "N": {"Vzz_1e21_V_per_m2": -0.53, "asymmetry": 0.57, "isotope": "14N", "quadrupole_coupling_size_MHz": 0.26, "highest_NQR_line_MHz": 0.232}, "O1": {"Vzz_1e21_V_per_m2": -4.34, "asymmetry": 0.9, "isotope": "17O", "quadrupole_coupling_size_MHz": 2.69, "highest_NQR_line_MHz": 0.722}, "O2": {"Vzz_1e21_V_per_m2": 7.86, "asymmetry": 0.29, "isotope": "17O", "quadrupole_coupling_size_MHz": 4.87, "highest_NQR_line_MHz": 1.44}, "O3": {"Vzz_1e21_V_per_m2": 3.48, "asymmetry": 0.57, "isotope": "17O", "quadrupole_coupling_size_MHz": 2.16, "highest_NQR_line_MHz": 0.612}, "O4": {"Vzz_1e21_V_per_m2": 21.2, "asymmetry": 0.93, "isotope": "17O", "quadrupole_coupling_size_MHz": 13.1, "highest_NQR_line_MHz": 3.5}, "O5": {"Vzz_1e21_V_per_m2": 21.5, "asymmetry": 0.82, "isotope": "17O", "quadrupole_coupling_size_MHz": 13.3, "highest_NQR_line_MHz": 3.63}, "O6": {"Vzz_1e21_V_per_m2": 4.51, "asymmetry": 0.99, "isotope": "17O", "quadrupole_coupling_size_MHz": 2.79, "highest_NQR_line_MHz": 0.741}, "O7": {"Vzz_1e21_V_per_m2": 7.87, "asymmetry": 0.09, "isotope": "17O", "quadrupole_coupling_size_MHz": 4.87, "highest_NQR_line_MHz": 1.46}}}, "ground_state": {"method": "r²SCAN", "program": "dft", "energy_above_hull_meV_per_atom": 0, "magnetic_order": "none"}, "notes_on_the_results": {"notes": ["By Löwdin's projections, B1's p orbital along the axis of Vzz holds 0.58 electrons, and the two across it 0.60 each on average; B2's p orbital along the axis of Vzz holds 0.52 electrons, and the two across it 0.62 each on average. These counts move charge from anions to cations, so they compare only between sites with like neighbours, and to about 0.03 electron. In our tests an imbalance of under 0.2 electron followed the gradient poorly.", "Where the asymmetry is near 1, Vzz's sign and axis say little.", "The remaining notes are on the crystal's structure and ground state.", "The ground state's band edges weren't searched for again with spin–orbit coupling, so its gap with that may be too wide."]}, "run_times": {"this_property": ["r²SCAN single point with electric field gradients (68 atoms, 54 k-points): 39 s on 16 vCPUs (AMD EPYC).", "r²SCAN single point (68 atoms, 54 k-points): 63 s on 16 vCPUs (AMD EPYC).", "Together these used 27 vCPU-minutes."]}}